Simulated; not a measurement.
{"material": "amorphous DyInO₃ on Si", "family": "amorphous insulators on silicon, germanium and other cubic channels", "design": {"channel": "Si", "host": "In", "guest": "Dy", "share": 0.5, "nitrogen": 0}, "what": "one cell of amorphous DyInO₃", "formula": "Dy21In21O63", "method": "Quenched from the melt with the learned potential PET-MAD, which also gave the vibrations, and relaxed with its cell in r²SCAN (our DFT code). The gap with vibrations is from one snapshot, so its difference from the gap at rest is noisy. A gap is at Γ. It passes over one filled level for every 20 anions, and up to as many empty ones that are spread over fewer than ten atoms. The optical permittivity is from r²SCAN in VASP.", "check_against_measurements": {"summary": "This method failed its check, against internal photoemission from one group on 12 channels and photoemission from seven groups on silicon. Between channels, a change in the insulator's conduction edge over the channel's valence edge was 0.68 eV off (root mean square), where 0.5 was allowed and predicting no change gives 0.70. A change of insulator was 0.69 eV off for electrons, against 0.64, and 0.87 for holes, against 0.92. Without silica, both were about twice as far off as predicting no change. Against internal photoemission, the conduction edges of insulators other than silica lay 0.5 eV too low on silicon, on average, and 0.5 eV too high on germanium. Barriers for holes were 0.7 eV too high on average, and Al₂O₃'s and HfO₂'s on silicon 0.9 to 2.3 eV too high. Nine of the alloy channels weren't compared, SiGe among them. The channel's gap, which the barrier for electrons subtracts, is unchecked, as are the density, the permittivity and the bonds.", "properties": {}}, "known_limit": "Where our DFT code holds a lanthanide's 4f shell in the core, it uses pslibrary's PAW files with an added f projector. That projector was set by agreement with VASP, so a repeat in VASP isn't wholly independent.", "caveats": ["The learned potential treated Dy as Y. DFT has Dy with its 4f shell in the core, so the edges leave out any 4f levels.", "By our own rule, a cell is partly crystallised if its cations' strongest Bragg peak is over half a perfect crystal's. Glassy ones have 0.15 to 0.4 of it, and some lie between.", "The hybrid's gaps of these glasses can miss those of real films by about 2 eV either way. Silica's is 9.9 eV against a measured 8.9 (Afanas'ev and Stesmans, 2000)."], "quench_ps": 14.1, "partly_crystallised": false, "density_g_cm3": 7.525, "optical_permittivity_zz": 3.982, "gap_ev": {"r2scan": 2.277, "hse06": 3.231, "dielectric_dependent_pbe0": 3.97, "dielectric_dependent_pbe0_with_vibrations": 3.642}, "cations": {"Dy": {"anions_around": 6.524, "median_bond_angstrom": 2.306}, "In": {"anions_around": 5.381, "median_bond_angstrom": 2.153}}, "largest_force_left_ev_angstrom": 0.032, "structure_from_learned_potential": {"lattice_angstrom": [[11.487, 0.0, 0.0], [0.0, 11.487, 0.0], [0.0, 0.0, 11.487]], "sites_fractional": [["Dy", 0.3429, 0.8481, 0.3443], ["O", 0.075, 0.9942, 0.5226], ["O", 0.5908, 0.1858, 0.971], ["Dy", 0.1888, 0.1517, 0.565], ["In", 0.4415, 0.1381, 0.3954], ["O", 0.0098, 0.931, 0.7416], ["O", 0.7513, 0.8106, 0.9724], ["In", 0.1469, 0.9544, 0.8749], ["O", 0.5278, 0.457, 0.042], ["O", 0.0006, 0.6416, 0.2433], ["O", 0.0711, 0.2804, 0.673], ["O", 0.4734, 0.7241, 0.1004], ["O", 0.3019, 0.2981, 0.6768], ["O", 0.503, 0.7905, 0.6562], ["In", 0.6297, 0.823, 0.7825], ["Dy", 0.3853, 0.7826, 0.9308], ["In", 0.5162, 0.0783, 0.1261], ["O", 0.0424, 0.2141, 0.4397], ["Dy", 0.1838, 0.4535, 0.6199], ["In", 0.1421, 0.3044, 0.3129], ["O", 0.1204, 0.1574, 0.21], ["Dy", 0.8965, 0.8127, 0.8422], ["Dy", 0.8895, 0.9911, 0.6003], ["In", 0.3875, 0.4095, 0.4007], ["O", 0.3686, 0.1373, 0.042], ["O", 0.7682, 0.5207, 0.9593], ["O", 0.3294, 0.348, 0.9335], ["In", 0.6246, 0.6379, 0.3529], ["O", 0.2498, 0.0966, 0.7917], ["O", 0.1374, 0.4683, 0.8069], ["O", 0.0046, 0.4893, 0.5219], ["O", 0.6122, 0.0806, 0.4286], ["Dy", 0.8945, 0.5024, 0.1458], ["Dy", 0.871, 0.7521, 0.3347], ["O", 0.2694, 0.6062, 0.0161], ["In", 0.8883, 0.6186, 0.5976], ["O", 0.0446, 0.3936, 0.1902], ["O", 0.664, 0.0303, 0.1989], ["O", 0.208, 0.4445, 0.4177], ["In", 0.6545, 0.9206, 0.3566], ["Dy", 0.1639, 0.4362, 0.046], ["O", 0.4847, 0.9491, 0.8401], ["Dy", 0.6553, 0.6752, 0.0663], ["Dy", 0.9612, 0.1833, 0.0602], ["In", 0.664, 0.1984, 0.5549], ["In", 0.693, 0.5524, 0.7913], ["O", 0.1778, 0.9228, 0.2676], ["Dy", 0.8089, 0.9402, 0.1125], ["O", 0.5248, 0.2372, 0.2291], ["O", 0.065, 0.3022, 0.9497], ["In", 0.422, 0.3155, 0.099], ["In", 0.6827, 0.3551, 0.9967], ["Dy", 0.1133, 0.6059, 0.3964], ["Dy", 0.9427, 0.4275, 0.8512], ["O", 0.2939, 0.2394, 0.4022], ["O", 0.8212, 0.1628, 0.6468], ["O", 0.4031, 0.0146, 0.2596], ["O", 0.2498, 0.6914, 0.274], ["O", 0.4795, 0.5385, 0.3165], ["O", 0.3032, 0.4151, 0.1926], ["O", 0.8504, 0.0503, 0.9654], ["O", 0.5685, 0.1906, 0.7152], ["O", 0.0126, 0.5441, 0.9932], ["O", 0.763, 0.6517, 0.4644], ["O", 0.2538, 0.8471, 0.7693], ["O", 0.8294, 0.4646, 0.6939], ["O", 0.5155, 0.2974, 0.487], ["O", 0.7593, 0.9443, 0.7428], ["In", 0.3721, 0.6709, 0.6175], ["O", 0.8297, 0.9353, 0.4253], ["O", 0.3283, 0.6317, 0.7984], ["In", 0.235, 0.0408, 0.1318], ["In", 0.4229, 0.511, 0.8954], ["O", 0.3648, 0.0649, 0.5501], ["O", 0.7157, 0.802, 0.2273], ["In", 0.1381, 0.6428, 0.8638], ["O", 0.9943, 0.7398, 0.4868], ["O", 0.8218, 0.2856, 0.8953], ["O", 0.5272, 0.7938, 0.3823], ["O", 0.5556, 0.4353, 0.7907], ["O", 0.8801, 0.1064, 0.2191], ["O", 0.9595, 0.8753, 0.2072], ["O", 0.3016, 0.8277, 0.5271], ["Dy", 0.1198, 0.8155, 0.6133], ["Dy", 0.9216, 0.3189, 0.5513], ["O", 0.0625, 0.7905, 0.9502], ["O", 0.7677, 0.7038, 0.7297], ["In", 0.3734, 0.5949, 0.1777], ["O", 0.5616, 0.6712, 0.8807], ["Dy", 0.1143, 0.7829, 0.1429], ["O", 0.1964, 0.6366, 0.5753], ["Dy", 0.7293, 0.2114, 0.2713], ["Dy", 0.0197, 0.0278, 0.3275], ["In", 0.3863, 0.9304, 0.662], ["Dy", 0.7429, 0.1253, 0.8322], ["O", 0.2683, 0.8851, 0.0339], ["O", 0.0964, 0.057, 0.0075], ["O", 0.3973, 0.4971, 0.5717], ["O", 0.7715, 0.2865, 0.4376], ["Dy", 0.435, 0.1367, 0.8517], ["O", 0.7963, 0.3273, 0.1364], ["O", 0.737, 0.5798, 0.2166], ["In", 0.4724, 0.3497, 0.6558], ["In", 0.1862, 0.2686, 0.8223], ["O", 0.0074, 0.6836, 0.7362]]}, "structure_after_r2scan": {"lattice_angstrom": [[11.416, -0.041, -0.115], [-0.041, 11.73, -0.008], [-0.115, -0.008, 11.259]], "sites_fractional": [["Dy", 0.3455, 0.8446, 0.3344], ["O", 0.0795, 0.9927, 0.5203], ["O", 0.5871, 0.1867, 0.9675], ["Dy", 0.1903, 0.1498, 0.5738], ["In", 0.4383, 0.1363, 0.398], ["O", 0.0115, 0.9275, 0.736], ["O", 0.7442, 0.8132, 0.9646], ["In", 0.1514, 0.9528, 0.8706], ["O", 0.529, 0.4581, 0.0487], ["O", 0.9969, 0.6486, 0.2344], ["O", 0.0734, 0.2808, 0.6773], ["O", 0.4731, 0.7246, 0.1043], ["O", 0.3073, 0.2984, 0.6879], ["O", 0.5056, 0.7834, 0.6587], ["In", 0.6349, 0.8224, 0.7874], ["Dy", 0.3853, 0.782, 0.9277], ["In", 0.5111, 0.0817, 0.1209], ["O", 0.0364, 0.2081, 0.4443], ["Dy", 0.1879, 0.4534, 0.6232], ["In", 0.1373, 0.2987, 0.3197], ["O", 0.1171, 0.1599, 0.2063], ["Dy", 0.8992, 0.8146, 0.8384], ["Dy", 0.8912, 0.997, 0.5984], ["In", 0.3877, 0.4071, 0.3997], ["O", 0.363, 0.142, 0.0333], ["O", 0.7702, 0.517, 0.9623], ["O", 0.3225, 0.3612, 0.9416], ["In", 0.623, 0.6433, 0.3589], ["O", 0.2407, 0.1002, 0.7891], ["O", 0.1313, 0.4693, 0.8097], ["O", 0.0054, 0.4857, 0.5233], ["O", 0.6103, 0.0787, 0.4304], ["Dy", 0.8908, 0.5032, 0.1472], ["Dy", 0.8697, 0.7513, 0.3291], ["O", 0.268, 0.6074, 0.0189], ["In", 0.8926, 0.6156, 0.5976], ["O", 0.0514, 0.4175, 0.2136], ["O", 0.6603, 0.031, 0.1951], ["O", 0.2095, 0.437, 0.424], ["In", 0.6556, 0.9235, 0.3546], ["Dy", 0.163, 0.4422, 0.0559], ["O", 0.4872, 0.9491, 0.8394], ["Dy", 0.6546, 0.6787, 0.069], ["Dy", 0.959, 0.1755, 0.0515], ["In", 0.6643, 0.2004, 0.5526], ["In", 0.6939, 0.5554, 0.7919], ["O", 0.1774, 0.9239, 0.2641], ["Dy", 0.8044, 0.9422, 0.1098], ["O", 0.5228, 0.2342, 0.2292], ["O", 0.0667, 0.3054, 0.9612], ["In", 0.4216, 0.3168, 0.0983], ["In", 0.6794, 0.3548, 0.9909], ["Dy", 0.1103, 0.5931, 0.3874], ["Dy", 0.9409, 0.4238, 0.8551], ["O", 0.2889, 0.2312, 0.4096], ["O", 0.8232, 0.1641, 0.6481], ["O", 0.4006, 0.0157, 0.257], ["O", 0.2469, 0.6905, 0.2718], ["O", 0.4774, 0.5456, 0.3282], ["O", 0.3113, 0.416, 0.2018], ["O", 0.8495, 0.0451, 0.9583], ["O", 0.5713, 0.1932, 0.7149], ["O", 0.0102, 0.5427, 0.9957], ["O", 0.7642, 0.6572, 0.469], ["O", 0.2581, 0.8476, 0.7648], ["O", 0.8286, 0.4662, 0.6947], ["O", 0.5142, 0.2977, 0.4864], ["O", 0.76, 0.9449, 0.7354], ["In", 0.373, 0.6671, 0.6141], ["O", 0.8336, 0.9347, 0.4213], ["O", 0.326, 0.631, 0.7977], ["In", 0.2342, 0.0427, 0.1298], ["In", 0.424, 0.5144, 0.8983], ["O", 0.3715, 0.0691, 0.5649], ["O", 0.7113, 0.8069, 0.22], ["In", 0.1362, 0.6401, 0.8634], ["O", 0.9989, 0.7306, 0.4772], ["O", 0.8236, 0.2791, 0.898], ["O", 0.53, 0.7983, 0.3837], ["O", 0.5612, 0.4326, 0.8011], ["O", 0.8781, 0.1047, 0.2137], ["O", 0.957, 0.8767, 0.2032], ["O", 0.3034, 0.8257, 0.5188], ["Dy", 0.1209, 0.8139, 0.6041], ["Dy", 0.9232, 0.3175, 0.5531], ["O", 0.065, 0.788, 0.9474], ["O", 0.7699, 0.7033, 0.7325], ["In", 0.3746, 0.5951, 0.1809], ["O", 0.56, 0.6676, 0.8826], ["Dy", 0.1108, 0.7836, 0.1419], ["O", 0.1982, 0.6335, 0.5691], ["Dy", 0.729, 0.2094, 0.2661], ["Dy", 0.0207, 0.0257, 0.3253], ["In", 0.3928, 0.9218, 0.6547], ["Dy", 0.7388, 0.1244, 0.8279], ["O", 0.2728, 0.8891, 0.0299], ["O", 0.0926, 0.0515, 0.0038], ["O", 0.4003, 0.4946, 0.578], ["O", 0.7718, 0.2846, 0.435], ["Dy", 0.4317, 0.1298, 0.8398], ["O", 0.7943, 0.3301, 0.1384], ["O", 0.7411, 0.5895, 0.2234], ["In", 0.4769, 0.3498, 0.66], ["In", 0.1874, 0.2709, 0.8314], ["O", 0.01, 0.6889, 0.7309]]}, "run_times": ["r²SCAN and HSE06 on the channel's crystal in our DFT code (8 atoms): 26 s on 16 vCPUs (Intel Xeon).", "melt, quench and vibrations of the glass with PET-MAD, 6 runs (105 atoms): 1,313 to 1,738 s each on 4 vCPUs (AMD EPYC, Intel Xeon).", "r²SCAN relaxation of the glass in our DFT code, 6 runs (105 atoms): 130 to 475 s each on 16 vCPUs (AMD EPYC, Intel Xeon).", "levels of the glass in our DFT code, once with HSE06 and twice with dielectric-dependent PBE0, 6 runs (105 atoms): 298 to 578 s each on 16 vCPUs (AMD EPYC, Intel Xeon).", "melt and quench of the insulator on the channel with PET-MAD, 10 runs (219 atoms): 497 to 1,605 s each on 16 vCPUs (AMD EPYC, Intel Xeon).", "r²SCAN relaxation of the stack in our DFT code, 10 runs (219 atoms): 129 to 416 s each on 16 vCPUs (AMD EPYC, Intel Xeon)."]}